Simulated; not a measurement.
{"material": "PbZr₀.₇₅Hf₀.₂₅O₃/BiScO₃ on BiScO₃(001)", "family": "junctions of perovskite oxides", "design": {"substrate": "BiScO3", "face": "001", "first": "PbZr0.75Hf0.25O3", "second": "BiScO3"}, "junction": "PbZr₀.₇₅Hf₀.₂₅O₃/BiScO₃ on BiScO₃(001)", "structure": "perovskite", "substrate": "BiScO₃", "face": "(001)", "method": {"program": "dft", "version": "0.2.0 for most permittivities and relaxations of superlattices", "settings": "PAW at 520 eV. Each layer is relaxed in r²SCAN as a strained bulk crystal. Its band edges are those of a dielectric-dependent hybrid, which is PBE0 with its share of exact exchange set once to the inverse of the layer's electronic permittivity in r²SCAN. r²SCAN adds the shifts from a finer k-mesh and from spin–orbit coupling. The potentials at the atoms of an r²SCAN superlattice line up the two layers, whose middles are held while the interfaces relax, and the barriers are the mean of its two interfaces'."}, "check_against_measurements": {"summary": "The barrier for holes was compared with five measured junctions (Schafranek et al., 2011; Treske et al., 2015; Baniecki et al., 2017; Kim et al., 2019; Hoffmann et al., 2026), which are too few for a verdict. Two of the five are photoemission values that their authors think 0.3 and 0.4 eV too small, and two more junctions were left out since laboratories disagree. Its mean error was 0.58 eV in a value, more than the measured values' mean size of 0.34 eV, and 0.43 eV in a change between two junctions, which beats predicting no change (0.73 eV) only through one of the five. Two barriers calculated as 1.1 eV were measured as 0.16 and 0.30 eV, and one calculated as −0.54 eV as 0.15 eV. HSE06, which hadn't been chosen beforehand, did better on the same five, with 0.37 eV in a value and 0.16 eV in a change. The barrier for electrons did worse than predicting no change, with a mean error of 1.2 eV on six junctions, whose values were derived from valence offsets and gaps, or from tunnelling fits that their authors call underestimates (Kim et al., 2017 and 2019; Cho et al., 2021). Alloys and the gaps are unchecked.", "properties": {"barrier for holes": {"bar": "missed, with too few cases, an error in a change of 0.43 eV, against a bar of 0.35 and 0.73 for predicting no change, and an error in a value of 0.58 eV, against a bar of 0.17", "least_change_taken_as_resolved": "0.75 eV"}}, "failed": {"barrier for electrons": "an error in a change of 0.83 eV, against a bar of 0.13 and 0.27 for predicting no change"}}, "warnings": "An alloy is one small ordered cell, the interfaces are undoped, and the atoms don't vibrate. Whether a layer could be grown, or would relax its strain, separate or take another structure, is untested. Each bulk layer keeps a centre of inversion, so a ferroelectric is calculated unpolarised. The superlattice's free planes can polarise. In five junctions with a titanate, barring their moves in the plane changed the r²SCAN line-up by up to 0.05 eV. Relaxed in the DFT code's r²SCAN, eleven alloys' lattice constants lay from 0.1% below to 0.8% above the interpolated ones, so an alloy's strains can be out by that much. Two B cations in equal amounts are in rock-salt order, whose gap may be far from a random alloy's. The layers share an AO plane at one interface and a BO₂ plane at the other, and the barriers are the mean of the two. Those planes leave no charge even where the cations' valences differ, so any electron gas is left out.", "definitions": "The barrier for electrons is the second layer's conduction edge less the first's, and that for holes is the first's valence edge less the second's. Of the four methods, the last is the result, and the only one that the check against measurements speaks of. The substrate only sets the lattice in the plane. Strain is positive under tension, against a lattice that in an alloy is interpolated linearly between calculated ones.", "barriers_from_the_first_layer_into_the_second_eV": {"r²SCAN": {"electrons": 0.816, "holes": -0.1}, "HSE06": {"electrons": 0.892, "holes": -0.091}, "dielectric-dependent hybrid": {"electrons": 0.866, "holes": -0.095}, "that hybrid with spin–orbit coupling": {"electrons": 0.664, "holes": -0.076}}, "calculated_alignment": "between straddling and staggered, as one barrier is under 0.1 eV", "layers": [{"material": "PbZr₀.₇₅Hf₀.₂₅O₃", "is_an_ordered_model_of_an_alloy": true, "strains_along_the_cell_vectors_in_the_plane_percent": [-2.42, -2.42], "principal_strains_in_the_plane_percent": [-2.42, -2.42], "strain_along_the_growth_percent": 2.52, "mean_bonds_A": {"Zr–O": 2.092, "Hf–O": 2.079}, "mean_B_O_B_angles_degrees": {"in the plane": 154.2, "across the plane": 165.3}, "electronic_permittivity_r2scan": 5.93, "share_of_exact_exchange": 0.169, "orbitals_of_the_edges_r2scan": {"valence": {"O 2p": 0.752, "Pb 6s": 0.234, "Pb 6p": 0.009}, "conduction": {"O 2s": 0.141, "O 2p": 0.036, "Zr 4s": 0.009, "Zr 4d": 0.037, "Hf 5d": 0.011, "Pb 6p": 0.759}}, "gap_eV": {"r²SCAN": 2.531, "HSE06": 3.079, "dielectric-dependent hybrid": 3.212, "that hybrid with spin–orbit coupling": 2.9}, "structure_before_relaxing_A": {"symbols": ["O", "O", "O", "O", "O", "O", "O", "O", "O", "O", "O", "O", "Zr", "Zr", "Zr", "Hf", "Pb", "Pb", "Pb", "Pb"], "cell": [[5.697, 0.0, 0.0], [0.0, 5.697, 0.0], [0.0, 0.0, 8.378001]], "positions": [[1.281825, 1.566675, -0.209455], [4.130325, 1.281825, 0.209455], [1.566675, 4.415175, -0.209455], [4.415175, 4.130325, 0.209455], [0.284844, 0.0, 2.0945], [2.563656, 2.8485, 2.0945], [1.566675, 1.281825, 4.398455], [4.415175, 1.566675, 3.979546], [1.281825, 4.130325, 4.398455], [4.130325, 4.415175, 3.979546], [-0.284844, 0.0, 6.283501], [3.133344, 2.8485, 6.283501], [0.0, 0.0, 0.0], [2.8485, 2.8485, 0.0], [0.0, 0.0, 4.189], [2.8485, 2.8485, 4.189], [2.8485, 0.0, 2.0945], [0.0, 2.8485, 2.0945], [2.8485, 0.0, 6.283501], [0.0, 2.8485, 6.283501]]}, "structure_after_relaxing_A": {"symbols": ["O", "O", "O", "O", "O", "O", "O", "O", "O", "O", "O", "O", "Zr", "Zr", "Zr", "Hf", "Pb", "Pb", "Pb", "Pb"], "cell": [[5.697, 0.0, 0.0], [0.0, 5.697, 0.0], [0.042364, -0.051041, 8.464109]], "positions": [[1.155441, 1.685584, 8.263544], [3.943119, 1.095606, 0.00315], [1.796245, 4.550353, 8.46096], [4.583922, 3.960375, 0.200565], [0.208397, 0.179854, 2.115808], [2.668798, 2.646554, 2.127102], [1.742775, 1.111178, 4.434541], [4.598778, 1.713708, 4.226263], [1.140585, 3.932252, 4.237846], [3.996589, 4.534782, 4.029568], [5.530967, -0.230895, 6.348301], [3.070566, 2.999405, 6.337007], [-0.0, 0.0, 0.0], [2.8485, 2.8485, -0.0], [0.021182, -0.02552, 4.232055], [2.869682, 2.82298, 4.232055], [2.798747, 0.04878, 2.089241], [0.06906, 2.776046, 2.155077], [2.940617, -0.09982, 6.374868], [-0.026696, 2.869913, 6.309033]]}}, {"material": "BiScO₃", "is_an_ordered_model_of_an_alloy": false, "strains_along_the_cell_vectors_in_the_plane_percent": [0.0, 0.0], "principal_strains_in_the_plane_percent": [0.0, 0.0], "strain_along_the_growth_percent": -0.16, "mean_bonds_A": {"Sc–O": 2.121}, "mean_B_O_B_angles_degrees": {"in the plane": 143.6, "across the plane": 142.8}, "electronic_permittivity_r2scan": 6.05, "share_of_exact_exchange": 0.165, "orbitals_of_the_edges_r2scan": {"valence": {"O 2p": 0.789, "Sc 4s": 0.006, "Sc 3d": 0.02, "Bi 6s": 0.156, "Bi 6p": 0.023}, "conduction": {"O 2s": 0.134, "O 2p": 0.118, "Sc 3s": 0.005, "Sc 4s": 0.014, "Sc 3d": 0.204, "Bi 6p": 0.523}}, "gap_eV": {"r²SCAN": 3.247, "HSE06": 3.88, "dielectric-dependent hybrid": 3.983, "that hybrid with spin–orbit coupling": 3.488}, "structure_before_relaxing_A": {"symbols": ["O", "O", "O", "O", "O", "O", "O", "O", "O", "O", "O", "O", "Sc", "Sc", "Sc", "Sc", "Bi", "Bi", "Bi", "Bi"], "cell": [[5.697, 0.0, 0.0], [0.0, 5.697, 0.0], [0.0, 0.0, 8.057]], "positions": [[1.281825, 1.566675, -0.201419], [4.130325, 1.281825, 0.201419], [1.566675, 4.415175, -0.201419], [4.415175, 4.130325, 0.201419], [0.284858, 0.0, 2.01425], [2.563642, 2.8485, 2.01425], [1.281825, 1.566675, 4.229919], [4.130325, 1.281825, 3.827081], [1.566675, 4.415175, 4.229919], [4.415175, 4.130325, 3.827081], [-0.284858, 0.0, 6.04275], [3.133358, 2.8485, 6.04275], [0.0, 0.0, 0.0], [2.8485, 2.8485, 0.0], [0.0, 0.0, 4.0285], [2.8485, 2.8485, 4.0285], [2.8485, 0.0, 2.01425], [0.0, 2.8485, 2.01425], [2.8485, 0.0, 6.04275], [0.0, 2.8485, 6.04275]]}, "structure_after_relaxing_A": {"symbols": ["O", "O", "O", "O", "O", "O", "O", "O", "O", "O", "O", "O", "Sc", "Sc", "Sc", "Sc", "Bi", "Bi", "Bi", "Bi"], "cell": [[5.697, 0.0, 0.0], [0.0, 5.697, 0.0], [0.0, 0.0, 8.04404]], "positions": [[1.068985, 1.7568, 7.595729], [3.917485, 1.0917, 0.448311], [1.779515, 4.6053, 7.595729], [4.628015, 3.9402, 0.448311], [0.65418, 0.176827, 2.01101], [2.19432, 3.025327, 2.01101], [1.068985, 1.7568, 4.470331], [3.917485, 1.0917, 3.573709], [1.779515, 4.6053, 4.470331], [4.628015, 3.9402, 3.573709], [5.04282, -0.176827, 6.03303], [3.50268, 2.671673, 6.03303], [0.0, -0.0, -0.0], [2.8485, 2.8485, -0.0], [0.0, -0.0, 4.02202], [2.8485, 2.8485, 4.02202], [2.891847, -0.20082, 2.01101], [-0.043347, 2.64768, 2.01101], [2.805153, 0.20082, 6.03303], [0.043347, 3.04932, 6.03303]]}}], "superlattice": {"thicknesses_A": {"BiScO₃": 22.1, "PbZr₀.₇₅Hf₀.₂₅O₃": 27.5}, "atoms_held": [1, 3, 6, 8, 11, 14, 17, 20, 23, 26, 29, 31, 34, 36, 39, 42, 45, 48, 51, 53, 56, 59, 63, 66, 70, 73, 76, 79, 82, 85, 89, 92, 95, 98, 102, 105, 108, 111, 115, 118], "structure_before_relaxing_A": {"symbols": ["O", "O", "O", "O", "O", "O", "O", "O", "O", "O", "O", "O", "O", "O", "O", "O", "O", "O", "O", "O", "O", "O", "O", "O", "O", "O", "O", "O", "O", "O", "O", "O", "O", "Sc", "Sc", "Sc", "Sc", "Sc", "Sc", "Sc", "Sc", "Sc", "Sc", "Sc", "Bi", "Bi", "Bi", "Bi", "Bi", "Bi", "Bi", "Bi", "Bi", "Bi", "Bi", "O", "O", "O", "O", "O", "O", "O", "O", "O", "O", "O", "O", "O", "O", "O", "O", "O", "O", "O", "O", "O", "O", "O", "O", "O", "O", "O", "O", "O", "O", "O", "O", "O", "O", "O", "O", "O", "O", "O", "Zr", "Zr", "Zr", "Zr", "Zr", "Zr", "Zr", "Zr", "Zr", "Zr", "Hf", "Hf", "Hf", "Pb", "Pb", "Pb", "Pb", "Pb", "Pb", "Pb", "Pb", "Pb", "Pb", "Pb", "Pb", "Pb"], "cell": [[5.697, 0.0, 0.0], [0.0, 5.697, 0.0], [0.137683, -0.165883, 49.629464]], "positions": [[1.206668, 1.590917, 49.181153], [1.068985, 1.7568, 7.595729], [1.068985, 1.7568, 15.639769], [3.917485, 1.0917, 8.492351], [3.917485, 1.0917, 16.536391], [1.917198, 4.439417, 49.181153], [1.779515, 4.6053, 7.595729], [1.779515, 4.6053, 15.639769], [4.628015, 3.9402, 8.492351], [4.628015, 3.9402, 16.536391], [0.65418, 0.176827, 2.01101], [0.65418, 0.176827, 10.05505], [0.65418, 0.176827, 18.09909], [2.19432, 3.025327, 2.01101], [2.19432, 3.025327, 10.05505], [2.19432, 3.025327, 18.09909], [1.068985, 1.7568, 4.470331], [1.068985, 1.7568, 12.514371], [1.068985, 1.7568, 20.558411], [3.917485, 1.0917, 3.573709], [3.917485, 1.0917, 11.617749], [3.917485, 1.0917, 19.661789], [1.779515, 4.6053, 4.470331], [1.779515, 4.6053, 12.514371], [1.779515, 4.6053, 20.558411], [4.628015, 3.9402, 3.573709], [4.628015, 3.9402, 11.617749], [4.628015, 3.9402, 19.661789], [5.04282, 5.520173, 6.03303], [5.04282, 5.520173, 14.07707], [3.50268, 2.671673, 6.03303], [3.50268, 2.671673, 14.07707], [3.50268, 2.671673, 22.12111], [0.0, 0.0, 0.0], [5.697, 0.0, 8.04404], [5.697, 0.0, 16.08808], [2.8485, 2.8485, 8.04404], [2.8485, 2.8485, 16.08808], [5.697, 0.0, 4.02202], [5.697, 0.0, 12.06606], [5.697, 0.0, 20.1101], [2.8485, 2.8485, 4.02202], [2.8485, 2.8485, 12.06606], [2.8485, 2.8485, 20.1101], [2.891847, 5.49618, 2.01101], [2.891847, 5.49618, 10.05505], [2.891847, 5.49618, 18.09909], [5.653653, 2.64768, 2.01101], [5.653653, 2.64768, 10.05505], [5.653653, 2.64768, 18.09909], [2.805153, 0.20082, 6.03303], [2.805153, 0.20082, 14.07707], [0.043347, 3.04932, 6.03303], [0.043347, 3.04932, 14.07707], [5.740347, 3.04932, 22.12111], [1.123668, 1.723865, 24.036572], [1.166032, 1.672824, 32.500681], [1.208396, 1.621783, 40.96479], [3.95371, 1.082846, 24.240287], [3.996074, 1.031805, 32.704396], [4.038438, 0.980764, 41.168505], [3.943119, 1.095606, 0.00315], [1.764472, 4.588634, 24.233988], [1.806836, 4.537593, 32.698097], [1.8492, 4.486552, 41.162206], [4.594513, 3.947615, 24.437702], [4.636877, 3.896574, 32.901811], [4.679241, 3.845533, 41.36592], [4.583922, 3.960375, 0.200565], [0.218988, 0.167094, 26.352945], [0.261352, 0.116053, 34.817054], [0.303716, 0.065012, 43.281163], [2.679389, 2.633794, 26.364239], [2.721753, 2.582753, 34.828348], [2.764117, 2.531712, 43.292457], [1.753366, 1.098418, 28.671678], [1.79573, 1.047377, 37.135787], [1.838094, 0.996336, 45.599896], [4.609369, 1.700948, 28.4634], [4.651733, 1.649907, 36.927509], [4.694097, 1.598866, 45.391618], [1.151176, 3.919492, 28.474983], [1.19354, 3.868451, 36.939092], [1.235904, 3.81741, 45.403201], [4.00718, 4.522022, 28.266705], [4.049544, 4.470981, 36.730814], [4.091908, 4.41994, 45.194923], [5.499194, 5.504386, 22.121329], [5.541558, 5.453345, 30.585438], [5.583922, 5.402304, 39.049547], [5.626286, 5.351263, 47.513656], [3.081157, 2.986645, 30.574144], [3.123521, 2.935604, 39.038253], [3.165885, 2.884563, 47.502362], [5.707591, -0.01276, 24.237137], [5.749955, -0.063801, 32.701246], [5.792319, -0.114842, 41.165355], [2.859091, 2.83574, 24.237137], [2.901455, 2.784699, 32.701246], [2.943819, 2.733658, 41.165355], [2.8485, 2.8485, -0.0], [5.728773, -0.03828, 28.469192], [5.771137, -0.089321, 36.933301], [5.813501, -0.140362, 45.39741], [2.880273, 2.81022, 28.469192], [2.922637, 2.759179, 36.933301], [2.965001, 2.708138, 45.39741], [2.809338, 0.03602, 26.326378], [2.851702, -0.015021, 34.790487], [2.894066, -0.066062, 43.254596], [0.079651, 2.763286, 26.392214], [0.122015, 2.712245, 34.856323], [0.164379, 2.661204, 43.320432], [2.908844, -0.061539, 22.147896], [2.951208, 5.58442, 30.612005], [2.993572, 5.533379, 39.076114], [3.035936, 5.482338, 47.540223], [5.680895, 2.857153, 30.54617], [5.723259, 2.806112, 39.010279], [5.765623, 2.755071, 47.474388]]}, "structure_after_relaxing_A": {"symbols": ["O", "O", "O", "O", "O", "O", "O", "O", "O", "O", "O", "O", "O", "O", "O", "O", "O", "O", "O", "O", "O", "O", "O", "O", "O", "O", "O", "O", "O", "O", "O", "O", "O", "Sc", "Sc", "Sc", "Sc", "Sc", "Sc", "Sc", "Sc", "Sc", "Sc", "Sc", "Bi", "Bi", "Bi", "Bi", "Bi", "Bi", "Bi", "Bi", "Bi", "Bi", "Bi", "O", "O", "O", "O", "O", "O", "O", "O", "O", "O", "O", "O", "O", "O", "O", "O", "O", "O", "O", "O", "O", "O", "O", "O", "O", "O", "O", "O", "O", "O", "O", "O", "O", "O", "O", "O", "O", "O", "O", "Zr", "Zr", "Zr", "Zr", "Zr", "Zr", "Zr", "Zr", "Zr", "Zr", "Hf", "Hf", "Hf", "Pb", "Pb", "Pb", "Pb", "Pb", "Pb", "Pb", "Pb", "Pb", "Pb", "Pb", "Pb", "Pb"], "cell": [[5.697, 0.0, 0.0], [0.0, 5.697, 0.0], [0.137683, -0.165883, 49.629464]], "positions": [[1.2198, 1.598798, 49.356227], [1.068985, 1.7568, 7.595729], [1.052059, 1.767708, 15.647155], [3.917485, 1.0917, 8.492351], [3.900237, 1.083615, 16.527882], [1.975672, 4.496048, 49.464798], [1.779515, 4.6053, 7.595729], [1.771413, 4.610461, 15.644139], [4.628015, 3.9402, 8.492351], [4.601076, 3.9652, 16.568954], [0.626894, 0.178297, 2.03216], [0.65418, 0.176827, 10.05505], [0.650115, 0.227937, 18.076], [2.24776, 3.042577, 2.021516], [2.19432, 3.025327, 10.05505], [2.217961, 2.984947, 18.085102], [1.096757, 1.75296, 4.476531], [1.068985, 1.7568, 12.514371], [1.023005, 1.786619, 20.43977], [3.997686, 1.155091, 3.533645], [3.917485, 1.0917, 11.617749], [3.931861, 1.083861, 19.634276], [1.809146, 4.618655, 4.447503], [1.779515, 4.6053, 12.514371], [1.684649, 4.526576, 20.466034], [4.635122, 3.941492, 3.586945], [4.628015, 3.9402, 11.617749], [4.677374, 3.872404, 19.875768], [5.04229, 5.520169, 6.037233], [5.04282, 5.520173, 14.07707], [3.51186, 2.67529, 6.044047], [3.50268, 2.671673, 14.07707], [3.403363, 2.807616, 22.157815], [0.039293, -0.028872, -0.020677], [5.697, 0.0, 8.04404], [5.682148, -0.007485, 16.073651], [2.8485, 2.8485, 8.04404], [2.859422, 2.859715, 16.087993], [5.68092, 0.002546, 4.022502], [5.697, 0.0, 12.06606], [5.730138, 0.023579, 20.104017], [2.878639, 2.837266, 4.040417], [2.8485, 2.8485, 12.06606], [2.798945, 2.824281, 20.112381], [2.821568, 5.429178, 1.969209], [2.891847, 5.49618, 10.05505], [2.889079, 5.516681, 18.076125], [5.610508, 2.604478, 2.018286], [5.653653, 2.64768, 10.05505], [5.703869, 2.603033, 18.143006], [2.796932, 0.191213, 6.032289], [2.805153, 0.20082, 14.07707], [0.049526, 3.044484, 6.02123], [0.043347, 3.04932, 14.07707], [5.625315, 3.184215, 21.948916], [1.17955, 1.717715, 23.905376], [1.166032, 1.672824, 32.500681], [1.204865, 1.62452, 40.975363], [4.016904, 1.147795, 24.506601], [3.996074, 1.031805, 32.704396], [4.038593, 0.981943, 41.17493], [3.980304, 1.151015, 0.378217], [1.745654, 4.569132, 24.037854], [1.806836, 4.537593, 32.698097], [1.851559, 4.488849, 41.157434], [4.591098, 4.002217, 24.503776], [4.636877, 3.896574, 32.901811], [4.679748, 3.842604, 41.364982], [4.567672, 3.96554, 0.436657], [0.325771, 0.019065, 26.362215], [0.261352, 0.116053, 34.817054], [0.308074, 0.062484, 43.28301], [2.594461, 2.758328, 26.367326], [2.721753, 2.582753, 34.828348], [2.760527, 2.554719, 43.289134], [1.762077, 1.092278, 28.671772], [1.79573, 1.047377, 37.135787], [1.816053, 1.027529, 45.603115], [4.584258, 1.674739, 28.400377], [4.651733, 1.649907, 36.927509], [4.703561, 1.617172, 45.355462], [1.139804, 3.908314, 28.558697], [1.19354, 3.868451, 36.939092], [1.261181, 3.846945, 45.454038], [4.028925, 4.501728, 28.262565], [4.049544, 4.470981, 36.730814], [4.084219, 4.431077, 45.179925], [5.315221, 5.492348, 22.168885], [5.525944, 5.464624, 30.590022], [5.583922, 5.402304, 39.049547], [5.537364, 5.392164, 47.51854], [3.094427, 2.974675, 30.575248], [3.123521, 2.935604, 39.038253], [3.237379, 2.862051, 47.498231], [5.707458, 0.051789, 24.255071], [5.749955, -0.063801, 32.701246], [5.791147, -0.118534, 41.171992], [2.889568, 2.864255, 24.249651], [2.901455, 2.784699, 32.701246], [2.943432, 2.73298, 41.159316], [2.786217, 2.80645, -0.048882], [5.744755, -0.026931, 28.467633], [5.771137, -0.089321, 36.933301], [5.800865, -0.141008, 45.427892], [2.867737, 2.814763, 28.464231], [2.922637, 2.759179, 36.933301], [2.973704, 2.705147, 45.379289], [2.839767, 0.008873, 26.358712], [2.851702, -0.015021, 34.790487], [2.884185, -0.078101, 43.250002], [0.056654, 2.869834, 26.38943], [0.122015, 2.712245, 34.856323], [0.167629, 2.646222, 43.307604], [2.805093, 0.125263, 22.14805], [2.959025, 5.584115, 30.615932], [2.993572, 5.533379, 39.076114], [3.038132, 5.462461, 47.511649], [5.671454, 2.861982, 30.545977], [5.723259, 2.806112, 39.010279], [5.78617, 2.733024, 47.437827]]}}, "run_times": ["r²SCAN relaxation of a strained layer in the DFT code, 4 runs (20 atoms): 30 to 112 s each on 16 vCPUs (AMD EPYC, Intel Xeon).", "r²SCAN bands and permittivity of a strained layer in the DFT code, 2 runs (20 atoms): 56 to 136 s each on 16 vCPUs (AMD EPYC).", "r²SCAN, HSE06, dielectric-dependent hybrid and spin–orbit levels of a strained layer in the DFT code, 2 runs (20 atoms): 218 to 326 s each on 16 vCPUs (AMD EPYC, Intel Xeon).", "r²SCAN relaxation of the superlattice (120 atoms): 264 s on 16 vCPUs (AMD EPYC)."]}